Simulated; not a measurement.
{"formula": "K4MnF6", "space_group": "R-3c", "property": "a calculation that gave no result", "of": {"calculation": "magnetocrystalline anisotropy", "settings": {"functional": "r2SCAN", "self-consistent": false}}, "method": {"name": "magnetocrystalline anisotropy, for the crystal as relaxed in r²SCAN+U (U = 1.7 eV on Mn)", "program": "dft"}, "notes": ["The remaining notes are on the crystal's structure and ground state.", "In our tests on five chlorides and bromides, the gap in r²SCAN with a U was up to 1.5 eV too narrow. We have tested no fluoride, whose gap may be several eV too narrow.", "r²SCAN+U can choose the wrong magnetic order, or give one to a crystal that really has none."], "caution": "The crystal's structure or ground state is in some doubt; see the notes after the results.", "structure": {"cell": {"a": 10.122, "c": 12.628}, "sites": [["K", "6a", 0, 0, 0.25], ["K", "18e", 0.3647, 0, 0.25], ["Mn", "6b", 0, 0, 0], ["F", "36f", 0.025, 0.1821, 0.4019]], "relaxed_in": "r²SCAN+U (U = 1.7 eV on Mn)", "starting_structure": "a calculated one from the Alexandria database"}, "ground_state": {"method": "r²SCAN+U", "program": "dft", "energy_above_hull_meV_per_atom": 8, "magnetic_order": "ferromagnetic", "kind_of_order_is_decided_in_this_method": false}, "notes_on_the_results": {"notes": ["The anisotropy is not settled, since the spins' response to spin–orbit coupling comes out unstable in second variation. Self-consistent runs, which don't need that response, weren't made. An unstable response may be the method's fault, or the calculated collinear order may be no minimum.", "The remaining notes are on the crystal's structure and ground state.", "The magnetic order is undecided, since the lowest states are too close to rank with confidence.", "The gap depends on the order: in r²SCAN+U and on the same k-points, another state, with opposed spins and no net moment, has a gap that is 0.13 eV wider."]}, "run_times": {"this_calculation": ["r²SCAN single point with force-theorem magnetic anisotropy, stopped by an error, 3 runs (22 atoms, 32 k-points, spin-polarised): 16 to 35 s each on 16 vCPUs, summing to 77 s.", "r²SCAN single point (22 atoms, 32 k-points, spin-polarised): 34 s on 4 vCPUs (Intel Xeon).", "pymatgen, Ewald sums of magnetic dipoles: 1 s on 4 vCPUs (AMD EPYC).", "Together these used 23 vCPU-minutes."]}}